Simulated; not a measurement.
{"formula": "Cd3ZnTe4", "space_group": "P-43m", "property": "vacancy", "of": {"defect": "Cd vacancy", "charge": 0}, "method": {"name": "r²SCAN+rVV10 supercell, relaxed in a fixed cell", "program": "dft", "known_error": "In 25 pure metals the vacancy's energy was 0.3 eV from the measured one on average and up to 1.1 eV off, and five vacancies other than O's in compounds with a gap were 0.2 to 1.1 eV too low; no alloy or metallic compound was checked, and of magnetic compounds only two oxides, whose O vacancies were 0.3 and 0.9 eV too high."}, "notes": ["It is in a supercell of 64 atoms that repeats every 12.8 Å.", "In the compound the chemical potential of Cd is at most its element's, and wherever it is lower, the vacancy costs less by as much.", "A hybrid might put the form with bonded anions lowest, since a functional without exact exchange favours holes that are spread out. HSE with 34.5% exact exchange and spin–orbit coupling puts the Te–Te pair of CdTe's Cd vacancy 0.52 eV under the tetrahedral form (Kavanagh et al., arXiv:2103.00984).", "This functional tends to spread holes that may really be localised, with a distortion and a deep level, and no starting structure was made to localise a single one.", "Only the neutral defect was calculated, though in a crystal with a gap a charged one may cost less.", "The values leave out spin–orbit coupling.", "The remaining notes are on the crystal's structure and ground state.", "The gap in r²SCAN+rVV10 is typically 20 to 30% too narrow, by our tests.", "With spin–orbit coupling a gap in r²SCAN+rVV10 is usually too narrow, so it needn't be nearer the real one than the gap without."], "structure": {"cell": {"a": 6.406}, "sites": [["Cd", "3c", 0, 0.5, 0.5], ["Zn", "1a", 0, 0, 0], ["Te", "4e", 0.2393, 0.2393, 0.2393]], "relaxed_in": "r²SCAN+rVV10", "starting_structure": "an ordered model of a disordered alloy, made by putting other elements into a structure from the Materials Project or the Crystallography Open Database and relaxing it with the learned potential PET-OMat"}, "values": {"formation_energy_with_its_atom_put_in_its_element_eV": 2.71, "the_same_with_no_atom_moved_eV": 3.13, "element_as": "hcp Cd (space group P6_3/mmc)", "change_of_net_moment_muB": 0.0}, "ground_state": {"method": "r²SCAN+rVV10", "program": "dft", "energy_above_hull_meV_per_atom": 8, "magnetic_order": "none"}, "notes_on_the_results": {"notes": ["Relaxing moves the nearest atoms: 4 Te by 0.29 Å inwards.", "The crystal's gap in r²SCAN+rVV10 is 1.29 eV, and the vacancy leaves 2.0 holes in the valence band or near it. Electrons or holes crowd the band of so small a cell, and an estimate of that, 0.07 eV, has been taken off the energy.", "A learned potential (PET-OMat) gave DFT its first guess, and found no other low minimum by pushing the atoms around this vacancy. Two further starting structures for DFT had a new bond between two of the vacancy's anions. Those gave no clearly lower form. Also relaxed: the same site from a starting structure with bonded anions, 0.21 eV higher (its largest move is Te's 0.96 Å and its shortest new contact is Te–Te at 2.81 Å); the same site from a starting structure with bonded anions, 0.36 eV higher (its largest move is Te's 0.85 Å and its shortest new contact is Te–Te at 2.84 Å)."]}, "run_times": {"this_property": ["The learned potential PET-OMat, relaxations of a supercell with a vacancy (63 atoms, 1 defect position): 27 s on 16 vCPUs (AMD EPYC).", "r²SCAN+rVV10 relaxation in a fixed cell, 2 runs (4 k-points, 4 steps): 37 s (64 atoms) and 44 s (63 atoms) on 16 vCPUs (AMD EPYC).", "r²SCAN+rVV10 relaxation in a fixed cell, 2 runs (63 atoms, 4 k-points, 6 steps): 2.5 to 4.9 min each on 4 vCPUs.", "r²SCAN+rVV10 single point, 5 runs (63 atoms): from 27 s (4 k-points) to 1.7 min (4 k-points, spin-polarised) on 16 vCPUs (AMD EPYC), summing to 5.4 min.", "r²SCAN+rVV10 single point, 5 runs: from 7 s (8 atoms, 32 k-points) to 3.0 min (63 atoms, 4 k-points, spin-polarised) on 4 vCPUs, summing to 8.2 min.", "Together these used 3.0 vCPU-hours.", "Its runs, timed or not, include those on the perfect crystal, but not any shared ones behind its element's energy."]}}